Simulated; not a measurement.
{"formula": "BaAgBi", "space_group": "P6_3/mmc", "property": "Seebeck coefficient against doping and temperature", "of": {"carriers": "electrons"}, "method": {"name": "Boltzmann equation at a constant relaxation time, on r²SCAN's bands with spin–orbit coupling and without rVV10", "program": "The DFT code and BoltzTraP2 26.3.1", "known_error": "In our tests on six undoped semimetals at 300 K, it had the wrong sign in four, and missed the measured coefficients by 9 to 177 μV/K. In later tests with the DFT code on ScAs and WSi₂, whose bands overlap by over 1 eV, it had the right signs, and missed their small coefficients by up to 7 μV/K. In our tests on 18 doped crystals with gaps under 1 eV in r²SCAN, it missed 76 measured coefficients by 24 μV/K in the median, and nine in ten by under 100. Our checks add no k-points between the lines that a note describes, so a value can occasionally be off by several times what they show, above all where many bands cross near an edge, as in a supercell."}, "notes": ["Each mass is that of one parabolic band with as many electrons and the same conductivity or Seebeck coefficient. Those are of the electrons alone, and count the undoped crystal's own among them.", "The values without an axis are for grains of all orientations side by side.", "While one sign of carrier conducts, the coefficient depends on how the relaxation time changes with energy, and not on its length. The second set of values has scattering in proportion to the density of states, which in doped crystals missed measurements by more, nearly always falling short, and sometimes had the wrong sign. Among undoped semimetals it had the measured sign in CoSi, NbP, NbAs, TaAs and ScAs, but on r²SCAN's bands not in Fe₂VAl.", "Doping only moves the Fermi level in the static crystal's bands, which is crude at 10²¹ per cm³. Phonon drag and polarons are left out, and whether the crystal can be so doped or so heated isn't calculated."], "caution": "Some of these results are doubtful; see the notes after them.", "structure": {"cell": {"a": 4.956, "c": 9.218}, "sites": [["Ba", "2a", 0, 0, 0], ["Ag", "2c", "1/3", "2/3", 0.25], ["Bi", "2d", "1/3", "2/3", 0.75]], "relaxed_in": "r²SCAN+rVV10", "starting_structure": "a measured one from the Crystallography Open Database"}, "values": {"net_doping_per_cm3": [1e+18, 1e+19, 1e+20, 1e+21], "seebeck_coefficient_microvolt_per_K": {"300 K": [-31, -97, -116, -32], "600 K": [-50, -80, -166, -70], "900 K": [-56, -71, -159, -106]}, "seebeck_coefficient_with_scattering_by_density_of_states_microvolt_per_K": {"300 K": [27, 46, -25, 7], "600 K": [35, 35, 11, 2], "900 K": [44, 43, 29, -4]}, "seebeck_coefficient_by_axis_microvolt_per_K": {"a": {"300 K": [-31, -98, -118, -33], "600 K": [-51, -81, -168, -72], "900 K": [-60, -75, -162, -107]}, "c": {"300 K": [-28, -92, -107, -13], "600 K": [-39, -67, -145, -38], "900 K": [-21, -35, -124, -85]}}, "conductivity_over_relaxation_time_1e18_per_ohm_m_s": {"300 K": [2.2, 2.4, 10, 77], "600 K": [4.9, 5.1, 11, 70], "900 K": [8.5, 8.6, 12, 62]}, "conductivity_over_relaxation_time_by_axis_1e18_per_ohm_m_s": {"a": {"300 K": [2.9, 3.3, 14, 110], "600 K": [6.7, 6.9, 15, 98], "900 K": [11, 12, 17, 86]}, "c": {"300 K": [0.71, 0.8, 3.2, 17], "600 K": [1.5, 1.5, 3.1, 15], "900 K": [2.5, 2.5, 3.3, 13]}}, "undoped_seebeck_coefficient_microvolt_per_K": {"300 K": -22, "600 K": -47, "900 K": -55}, "undoped_seebeck_coefficient_with_scattering_by_density_of_states_microvolt_per_K": {"300 K": 24, "600 K": 35, "900 K": 44}, "undoped_seebeck_coefficient_by_axis_microvolt_per_K": {"a": {"300 K": -22, "600 K": -48, "900 K": -58}, "c": {"300 K": -20, "600 K": -36, "900 K": -19}}, "undoped_conductivity_over_relaxation_time_1e18_per_ohm_m_s": {"300 K": 2.1, "600 K": 4.9, "900 K": 8.5}, "undoped_conductivity_over_relaxation_time_by_axis_1e18_per_ohm_m_s": {"a": {"300 K": 2.9, "600 K": 6.7, "900 K": 11}, "c": {"300 K": 0.71, "600 K": 1.5, "900 K": 2.5}}, "undoped_carriers_of_each_sign_per_cm3": {"300 K": 6.4e+18, "600 K": 2.1e+19, "900 K": 4.4e+19}, "fermi_level_above_the_conduction_band_bottom_eV": {"300 K": [-0.03, -0.01, 0.08, 0.31], "600 K": [-0.05, -0.04, 0.05, 0.28], "900 K": [-0.08, -0.07, 0.0, 0.25]}, "conductivity_mass_in_electron_masses": {"300 K": [0.27, 0.27, 0.28, 0.37], "600 K": [0.29, 0.29, 0.3, 0.4], "900 K": [0.33, 0.33, 0.34, 0.46]}, "seebeck_mass_in_electron_masses": {"300 K": [0.9, 0.91, 0.99, 1.1], "600 K": [1.0, 1.0, 1.1, 1.2], "900 K": [1.1, 1.1, 1.1, 1.3]}, "highest_power_factor_over_relaxation_time_1e10_W_per_m_K2_s": {"300 K": 15, "600 K": 42, "900 K": 71}, "doping_at_that_power_factor_per_cm3": {"300 K": 2e+20, "600 K": 3e+20, "900 K": 7e+20}, "seebeck_coefficient_at_that_power_factor_microvolt_per_K": {"300 K": -85, "600 K": -118, "900 K": -125}, "with_a_coefficient_of_at_least_100_microvolt_per_K": {"highest_power_factor_over_relaxation_time_1e10_W_per_m_K2_s": {"300 K": 15}, "doping_at_that_power_factor_per_cm3": {"300 K": 1e+20}, "seebeck_coefficient_at_that_power_factor_microvolt_per_K": {"300 K": -101}}, "overlap_of_these_bands_eV": 0.06}, "ground_state": {"method": "r²SCAN+rVV10", "program": "dft", "energy_above_hull_meV_per_atom": 0, "magnetic_order": "none"}, "notes_on_the_results": {"notes": ["The undoped crystal's own electrons and holes change the coefficient by 10 μV/K or more up to 10¹⁹ per cm³ at 300 K, up to 10²⁰ at 600 K and up to 10²⁰ at 900 K, and the second set's often at heavier doping and lower temperature too. Those values hang on the overlap, and on giving electrons and holes the same relaxation time. r²SCAN can close a real gap.", "The bands have an overlap of 0.06 eV, against a gap or overlap of under 0.05 eV without spin–orbit coupling. A narrow gap or an overlap can change much with the method, and these results with it.", "Within 0.3 eV of their bottom, the conduction bands have minima at M (3 valleys), at a point near k = (0, 0, 0.25) (2 valleys, 0.09 eV higher), at Γ (one valley, 0.10 eV higher) and at a point near k = (0, 0, 0.23) (2 valleys, 0.12 eV higher). Here k is in the reciprocal axes of the conventional cell. Valleys with a barrier of under 15 meV between them count as one. Where two bands cross, the interpolation can make the crossing look like a valley.", "The sums count the calculated bands' states within 1.2 eV of the band edges, with BoltzTraP2's limit on the Fermi function's argument (fd._FD_XMAX) set to 60. For the second set, our script finds the mean squared velocity at each energy in bins of 0.005 meV, on up to eight randomly shifted k-meshes.", "BoltzTraP2 interpolated the bands from 432 k-points that symmetry leaves distinct, and misses further points near the edges by about 3 meV. The crystal's lattice planes lie up to 9.2 Å apart, so each k-point near a band edge was put on a line of 16 across the zone, at right angles to those planes. As a check, the sums were repeated with lines of half as many, and with a Fourier series that is smoother from one line to the next, and on a coarser mesh of the interpolated bands, each time with other random shifts. That changes the given tables of Seebeck coefficients and conductivities by 2% or less, with a coefficient's size taken as at least 86 μV/K and at most 500.", "If the real crystal has a gap, even HSE06 may leave it too narrow or closed, since the structure was relaxed without one, which can move the bonds that set it.", "The undoped values hang on the overlap, and the coefficient above all on the assumption that electrons and holes have the same relaxation time. At 300, 600 and 900 K the two sets disagree even in its sign, so the bands alone don't settle it.", "The highest power factor is sought among the dopings of 10¹⁷ to 10²¹ per cm³ that give the coefficient the carriers' own sign, and leave the Fermi level within 0.5 eV of the overlap. At 300 K its coefficient is under 100 μV/K in size, so the carriers' own conduction of heat would leave a poor thermoelectric.", "The remaining notes are on the crystal's structure and ground state.", "The ground state's bands, in r²SCAN+rVV10, touch or overlap only slightly, and that functional can close a real gap."]}, "run_times": {"this_property": ["r²SCAN single point, 2 runs (6 atoms): 7 s (75 k-points) and 15 s (600 k-points) on 4 vCPUs (AMD EPYC).", "r²SCAN single point with band energies, 3 runs (6 atoms, 320 k-points): from 10 s (bands at 9 k-points) to 17 s (bands at 108 k-points) on 4 vCPUs (AMD EPYC), summing to 38 s.", "r²SCAN single point with band energies (6 atoms, 320 k-points, bands at 308 k-points): 9 s on 16 vCPUs (AMD EPYC).", "r²SCAN+SOC single point with band energies, 4 runs (6 atoms, 405 k-points): from 11 s (bands at 30 k-points) to 23 s (bands at 72 k-points) on 16 vCPUs (AMD EPYC), summing to 65 s.", "r²SCAN+SOC single point with band energies (6 atoms, 405 k-points, bands at 240 k-points): 4.2 min on 4 vCPUs (Intel Xeon).", "BoltzTraP2, band interpolation and Boltzmann transport, 4 runs (6 atoms, 7 bands): from 22 s to 59 s (both of those: 432 irreducible k-points) on 4 vCPUs (AMD EPYC), summing to 2.6 min.", "BoltzTraP2, band interpolation and search for valleys (6 atoms, 7 bands, 198 irreducible k-points): 7 s on 4 vCPUs (AMD EPYC).", "Together these used 51 vCPU-minutes."]}}